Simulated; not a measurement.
{"material": "amorphous Si₅₃B₄₇ at 2.150 g/cm³", "family": "covalent amorphous films", "design": {"base": "B", "second": "Si", "second_percent": 53, "third": null, "third_percent": 0, "fourth": null, "fourth_percent": 0, "packing": 91}, "nominal_atomic_percent": {"B": 47.0, "Si": 53.0}, "method": "Learned potentials (NEPs) cooled 6 melts of about 100 atoms (starting temperature 2300 to 2700 K) at 5 to 5.9 K/ps, at the design's density. Of several coolings of each, the amorphous one of lowest energy was annealed by the learned potential PET-MAD. The amorphous ones were 6 from NEP89. r²SCAN+rVV10 then relaxed each glass's atoms at 0 K. Springs hindered gas molecules from forming while it was hot, and where there is Si they also hinder any O from bonding to C or H. The density is an input. So fast a quench leaves far more dangling bonds than a real film has, and the composition may really crystallise or unmix. VASP then calculated the cells in r²SCAN+rVV10 at one k-point, without spin. A cell counts as relaxed if no force is over 0.15 eV/Å. A learned potential proposes how the ions follow a strain or a field, and directions in which it slides are pinned. That can leave one cell's modulus a fifth too high. The moduli are Voigt's averages, an upper bound. Neighbours are counted within 0.4 Å of the sum of their covalent radii but not across four-membered rings, and their means are over the atoms other than hydrogen. The mean bond length averages each kind of bond's median, and leaves out bonds to hydrogen. The formation energy is from the elements' crystals and molecules, whose runs had their own cutoff and k-meshes, with no correction. The electrons' responses are plain r²SCAN's. The spectrum is of independent electrons on a finer mesh, with the empty bands raised by HSE06's shift. The index is at 633 nm, from ε∞ in a finite field, with that spectrum's dispersion. A defect's absorption can pull a cell's index below √ε∞.", "check_against_measurements": {"summary": "Against measurements on deposited films, at their measured densities, this method's mean error, and its root-mean-square error in a change, were: Young's modulus 15% high and 31% (9 cases, and 4 with no value); index 31% high and 76% (10 cases, and 7 with no value); dielectric constant κ 4% low and 23% (13 cases, and 1 with no value). Over amorphous materials of all sorts, they were 1% high and 2% for 50 bond lengths, and 1% high and 13% for 53 coordination numbers. The index did no better than predicting no change. No formation energy or thermal conductivity was compared.", "properties": {"Young's modulus": {"bar": "missed, with an error in a change of 31%, against a bar of 22% and 143% for predicting no change", "least_change_taken_as_resolved": "37%"}, "dielectric constant κ": {"bar": "missed, with an error in a change of 23%, against a bar of 15% and 40% for predicting no change", "least_change_taken_as_resolved": "27%"}, "mean bond length": {"bar": "missed, with an error in a change of 2.7% among films, against a bar of 2% and 22% for predicting no change", "least_change_taken_as_resolved": "4%"}, "mean coordination number": {"bar": "missed, with an error in a change of 13% (15% among films), against a bar of 10% and 69% for predicting no change", "least_change_taken_as_resolved": "17%"}}, "failed": {"refractive index": "an error in a change of 76%, against a bar of 3.5% and 18% for predicting no change"}}, "density_g_per_cm3": {"mean": 2.15, "standard_error": 0.0, "cells": 6}, "youngs_modulus_gpa": {"mean": 138.946, "standard_error": 2.895, "cells": 6}, "mean_coordination": {"mean": 4.777, "standard_error": 0.038, "cells": 6}, "mean_bond_length_angstrom": {"mean": 2.062, "standard_error": 0.003, "cells": 6}, "formation_energy_ev_per_atom": {"mean": 0.317, "standard_error": 0.011, "cells": 6}, "pressure_gpa": {"mean": -4.653, "standard_error": 0.514, "cells": 6}, "reuss_lower_bound_on_youngs_modulus_gpa": 135.879, "neighbours": {"B": {"B": {"number": 3.957, "median_distance_angstrom": 1.798}, "Si": {"number": 1.578, "median_distance_angstrom": 2.067}}, "Si": {"B": {"number": 1.399, "median_distance_angstrom": 2.067}, "Si": {"number": 2.704, "median_distance_angstrom": 2.401}}}, "notes_on_the_results": {"remarks": ["Cell 2 gave no response to a field. Its gap in r²SCAN is under 0.25 eV, which is too narrow for a finite field.", "Cell 3 gave no response to a field. Its gap in r²SCAN is under 0.25 eV, which is too narrow for a finite field.", "Cell 4 gave no response to a field. Its gap in r²SCAN is under 0.25 eV, which is too narrow for a finite field.", "HSE06's highest filled and lowest empty levels at Γ, which may be a defect's, lie 0.72, 0.23, 0.59, 0.29 eV apart in the cells. It puts the six levels on each side of the gap 0.35 eV further apart, on average, than r²SCAN does."]}, "run_times": ["melt and quenches on learned NEPs in LAMMPS, and an anneal on PET-MAD-S 1.6, 6 runs (98 to 102 atoms): 4,893 to 5,817 s each on 4 vCPUs (AMD EPYC).", "r²SCAN+rVV10 relaxation in VASP, 6 runs (98 to 102 atoms): 271 to 892 s each on 16 vCPUs (AMD EPYC, Intel Xeon).", "r²SCAN response to a field in VASP (98 atoms): 571 s on 16 vCPUs (Intel Xeon).", "r²SCAN+rVV10 force constants in VASP (98 atoms): 341 s on 16 vCPUs (Intel Xeon).", "r²SCAN+rVV10 elastic constants in VASP, 6 runs (98 to 102 atoms): 640 to 1,006 s each on 16 vCPUs (AMD EPYC, Intel Xeon).", "HSE06 levels in VASP, 4 runs (98 to 102 atoms): 50 to 81 s each on 16 vCPUs (AMD EPYC, Intel Xeon).", "r²SCAN optical spectrum in VASP, 4 runs (98 to 102 atoms): 179 to 299 s each on 16 vCPUs (AMD EPYC, Intel Xeon).", "r²SCAN response to a field in VASP, with no result, 3 runs: 26 to 53 s each on 16 vCPUs (AMD EPYC, Intel Xeon)."]}